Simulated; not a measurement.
{"formula": "RbGd2CuSe4", "space_group": "Cmcm", "property": "orbital make-up of the electronic states", "method": {"name": "r²SCAN+rVV10, with Löwdin's projections of the states", "program": "our DFT code", "known_error": "In our tests on 61 crystals, our DFT code and VASP agreed within 0.05 eV on a centre and 1 point on a share nine times in ten, but another choice of orbitals often changes a share by 10 to 60% of itself, and typically moves a centre by 0.1 eV, or by 0.3 for an early metal's d and 0.7 for a metal's p."}, "notes": ["Our DFT code projects the states on free atoms' orbitals, made orthogonal by Löwdin's method, and our own script averages over energy, so counts and shares are approximate.", "A shell's centre is the mean energy of the middle 80% of its filled states, over all its element's atoms, and its marks are the means around their 10% and 90% points. Its count includes its share of the bonds, so a formally empty shell has one too.", "r²SCAN puts Gd's filled 4f states about 3 eV too high, and its empty ones too low.", "Energies are from the valence-band top, and states are counted down to −12 eV, or −17 for Rb 4p, Gd 5d and Se 4p. A shell may have gaps between its marks, so its centre is a mean and needn't be a level. Weight in a distant band can pull a mark far out, and the centre too.", "The shares of the highest filled and the lowest empty state are means over any states that are degenerate with them. Those within 0.3 eV can differ, since a flatter band nearby can outweigh that state.", "The rest of the states lies in shells that aren't named, such as most elements' outer s, or in no orbital, as between the atoms. Most metals' empty p shells aren't projected on, so their neighbours' counts and shares take in part of that weight.", "The d shell of Gd is wide enough to take in part of the neighbours' states, so its weight in the filled states can be too high.", "These states are calculated without spin–orbit coupling, which would split Gd 4f, Rb 4p and Se 4p.", "The remaining notes are on the crystal's structure and ground state.", "r²SCAN+rVV10 can choose the wrong magnetic order, or give one to a crystal that really has none."], "caution": "The crystal's structure or ground state is in some doubt; see the notes after the results.", "structure": {"cell": {"a": 4.139, "b": 14.245, "c": 14.341}, "sites": [["Rb", "4c", 0, 0.1089, 0.25], ["Gd", "8f", 0, 0.3655, 0.0627], ["Cu", "4c", 0, 0.8372, 0.25], ["Se", "4a", 0, 0, 0], ["Se", "4c", 0, 0.4293, 0.25], ["Se", "8f", 0, 0.2633, 0.6117]], "relaxed_in": "r²SCAN+rVV10", "starting_structure": "a measured one from the Crystallography Open Database"}, "values": {"filled_shells": {"Rb 4p": {"electrons_per_atom": 6.0, "centre_eV": -10.75, "lower_mark_eV": -10.9, "upper_mark_eV": -10.7}, "Gd 5d": {"electrons_per_atom": 1.9, "centre_eV": null, "lower_mark_eV": null, "upper_mark_eV": -1.3}, "Gd 4f": {"electrons_per_atom": 7.1, "centre_eV": -5.17, "lower_mark_eV": -5.2, "upper_mark_eV": -5.1}, "Cu 3d": {"electrons_per_atom": 9.7, "centre_eV": -1.81, "lower_mark_eV": -3.3, "upper_mark_eV": -0.6}, "Se 4p": {"electrons_per_atom": 4.8, "centre_eV": -2.66, "lower_mark_eV": -4.2, "upper_mark_eV": -0.9}}, "shares_within_0.3_eV_of_the_valence_band_top_percent": {"Se 4p": 51, "Cu 3d": 40, "Gd 5d": 3, "Gd 4f": 3, "the rest": 3}, "shares_within_0.3_eV_of_the_conduction_band_bottom_percent": {"Gd 5d": 71, "Gd 4f": 12, "Se 4p": 9, "Cu 3d": 1, "the rest": 7}, "shares_of_the_highest_filled_state_percent": {"Se 4p": 53, "Cu 3d": 38, "Gd 4f": 4, "Gd 5d": 3, "the rest": 2}, "shares_of_the_lowest_empty_state_percent": {"Gd 5d": 76, "Se 4p": 9, "Gd 4f": 4, "Cu 3d": 3, "the rest": 9}}, "ground_state": {"method": "r²SCAN+rVV10", "program": "our DFT code", "energy_above_hull_meV_per_atom": 0, "magnetic_order": "antiferromagnetic"}, "notes_on_the_results": {"notes": ["Part of Gd 5d lies far down, among the s bands, which pull its lower mark down to −11.6 eV, and can pull its centre too, which comes out at −3.62 eV, so neither is given as a value.", "The highest energy at which Rb 4p holds most of the states is −10.63 eV, and the next band begins 5.35 eV above that.", "The remaining notes are on the crystal's structure and ground state.", "At its size, the gap in r²SCAN+rVV10 is typically 20 to 40% too narrow, by our tests, and can be under half the real one."]}, "run_times": {"this_property": ["Our DFT code, r²SCAN+rVV10 single point with density of states (16 atoms, 147 k-points, 784-point k-mesh for the density of states, spin-polarised): 5.6 min on 16 vCPUs (AMD EPYC)."]}}